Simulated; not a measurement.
{"formula": "LaNiRhGaSb", "space_group": "P4/nmm", "property": "Bader charges", "method": {"name": "r²SCAN, with Bader's analysis of the density", "program": "our DFT code", "known_error": "In our tests on over 100 crystals, our DFT code's and VASP's mean charges of an element differed by 0.01 e in the median, and by about 0.3 e at most, in perchlorates, where our DFT code's match a calculation with all the electrons."}, "notes": ["A Bader charge is not an oxidation state: in a salt it's usually smaller, and in an alloy it also counts how the atoms share the space.", "Our own script averages the atoms' charges, and gives any maximum of the density on a bond between two like atoms of a non-metal or metalloid to those atoms.", "Electrons between the atoms, as in an electride, count as an atom's unless the density has a maximum there.", "The values leave out spin–orbit coupling."], "values": {"mean_charges_e": {"La": 1.56, "Ni": -0.35, "Rh": -1.05, "Ga": 0.27, "Sb": -0.44}, "mean_basin_volumes_Å3": {"La": 21.8, "Ni": 15.0, "Rh": 22.1, "Ga": 15.3, "Sb": 24.2}}, "structure": {"origin_choice": 2, "cell": {"a": 4.469, "c": 9.86}, "sites": [["La", "2c", 0.25, 0.25, 0.2377], ["Ni", "2a", 0.75, 0.25, 0], ["Rh", "2c", 0.25, 0.25, 0.6043], ["Ga", "2b", 0.75, 0.25, 0.5], ["Sb", "2c", 0.25, 0.25, 0.8699]], "relaxed_in": "r²SCAN", "starting_structure": "a calculated one from the Open Quantum Materials Database"}, "ground_state": {"method": "r²SCAN", "program": "our DFT code", "energy_above_hull_meV_per_atom": 86, "magnetic_order": "none"}, "run_times": {"this_property": ["Our DFT code, r²SCAN single point with Bader charges (10 atoms, 432 k-points): 40 s on 4 vCPUs (AMD EPYC)."]}}